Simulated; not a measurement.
{"material": "amorphous Si₆₉B₃₁ oxynitride with 45% N", "nominal_atomic_percent": {"B": 12.37, "N": 27.04, "O": 33.05, "Si": 27.53}, "how_its_cells_were_made": "The learned potential PET-MAD-S 1.6 cooled 6 melts of about 101 atoms (starting temperature 3800 to 4300 K) at 100 to 120 K/ps, with its pressure corrected to DFT's, to 45% of their starting temperature, and then to 300 K in a few ps. VASP, in r²SCAN+rVV10 without spin, then relaxed each glass's atoms and volume at 0 K. Springs kept the hot anions from pairing. So fast a quench leaves more disorder than a real glass has, and the composition may really crystallise or unmix.", "caution": "Some of these results are doubtful; see the notes after them.", "cell": "Number 6 of 6. One cell's values scatter about the glass's.", "atoms_in_the_cell": {"B": 12, "N": 26, "O": 33, "Si": 27}, "structure": {"method": "A learned potential's quench, last relaxed in r²SCAN+rVV10 by our DFT code.", "cubic_cell_side_angstrom": 10.882, "positions_angstrom": {"B": [[9.28, 1.37, 1.26], [1.57, 10.75, 3.57], [5.94, 9.12, 5.38], [3.91, 3.94, 5.32], [8.4, 2.21, 5.85], [0.56, 6.76, 2.32], [6.62, 9.94, 3.09], [3.48, 10.68, 7.38], [3.7, 3.98, 7.94], [10.2, 9.7, 8.05], [8.76, 0.49, 9.24], [6.74, 2.13, 0.93]], "N": [[9.97, 8.6, 8.97], [7.12, 7.06, 2.41], [3.52, 9.94, 8.49], [7.88, 1.76, 1.54], [5.93, 8.97, 3.91], [8.93, 0.76, 5.82], [1.83, 1.28, 3.99], [10.64, 4.91, 5.09], [9.85, 0.18, 8.34], [7.42, 0.1, 3.7], [8.45, 2.76, 4.43], [0.67, 6.56, 7.46], [4.32, 3.85, 6.73], [1.28, 9.99, 4.78], [9.9, 1.18, 2.52], [1.41, 7.91, 2.04], [7.04, 2.55, 6.65], [1.35, 10.73, 2.2], [1.51, 5.82, 2.98], [3.37, 0.52, 6.3], [9.12, 6.48, 7.1], [9.45, 2.74, 7.0], [0.25, 3.3, 3.38], [8.12, 4.34, 8.82], [5.6, 2.54, 0.49], [2.63, 4.8, 8.43]], "O": [[5.46, 5.04, 10.21], [5.95, 7.54, 0.08], [10.02, 6.09, 9.72], [8.68, 4.81, 2.99], [4.25, 7.12, 2.4], [3.19, 4.07, 0.25], [4.9, 8.64, 6.13], [2.66, 4.22, 4.82], [1.08, 2.92, 9.67], [0.06, 7.47, 5.05], [7.02, 9.64, 6.01], [5.22, 6.54, 4.71], [6.72, 5.16, 6.55], [3.4, 6.65, 6.79], [2.91, 7.69, 4.48], [9.97, 1.43, 0.05], [9.35, 9.31, 4.64], [2.24, 9.42, 10.87], [8.4, 8.14, 0.37], [2.51, 7.41, 9.2], [8.0, 1.63, 9.14], [3.97, 3.07, 9.11], [10.0, 3.92, 0.18], [5.13, 3.75, 4.66], [0.81, 1.22, 6.61], [7.95, 5.57, 0.36], [10.07, 6.68, 1.98], [6.59, 9.69, 1.7], [8.39, 10.42, 10.16], [10.57, 9.45, 0.56], [1.2, 2.38, 1.25], [10.78, 9.38, 6.86], [7.06, 6.65, 8.81]], "Si": [[10.13, 1.2, 6.95], [4.07, 7.39, 5.55], [8.54, 6.11, 2.09], [6.55, 6.21, 10.26], [8.1, 2.8, 8.0], [9.37, 9.16, 10.46], [1.89, 0.61, 5.56], [0.73, 1.71, 2.73], [10.53, 6.27, 6.05], [6.98, 8.25, 1.13], [4.72, 3.66, 10.62], [2.27, 6.39, 7.91], [10.18, 7.01, 8.39], [5.96, 3.73, 6.13], [8.35, 1.48, 3.25], [2.66, 7.14, 2.96], [9.08, 4.85, 10.14], [9.66, 3.9, 4.03], [2.44, 3.75, 9.73], [1.15, 9.42, 1.25], [5.62, 7.34, 3.34], [7.75, 5.66, 7.67], [8.2, 10.35, 5.11], [0.15, 2.65, 0.11], [10.85, 9.08, 5.26], [1.2, 4.52, 4.08], [2.76, 8.97, 9.47]]}}, "density": {"method": "The volume that VASP's r²SCAN+rVV10 gave after the learned potential's quench.", "known_error": "It was 4% from the measured density (root mean square) in 45 oxide glasses and dense films.", "g_per_cm3": 2.29}, "thermal_conductivity": {"method": "Calculated by the harmonic theory of Allen and Feldman, in r²SCAN+rVV10 without spin, by our plane-wave PAW DFT code. That relaxed the cell's atoms again at its volume, to 0.003 eV/Å, and found its force constants by perturbation theory, at 500 eV and Γ. They were interpolated to 4×4×4 wavevectors, with the long-ranged forces of the Born charges. A mode's diffusivity sums its couplings to the others by the heat flux, and we gave that sum's delta function a Gaussian's standard deviation of 1.8 meV, which is four spacings of the lower half of the modes. The modes have Bose–Einstein statistics, and the structure is frozen at every temperature. Anharmonicity, the long free paths of sound waves, any electrons' heat and a film's interfaces are left out.", "known_error": "It usually reads low, and it failed its check on films. For about 55 bulk oxide glasses at room temperature, it gave a median 0.8 of the measured value, and 0.65 to 1.1 for eight in ten. About a quarter of those were measured as diffusivities, which we multiplied by our own heat capacities. For 19 oxide and nitride films the median was 0.8 too, but that range was 0.5 to 1.6, and it predicted the changes between one laboratory's films no better than assuming none. In–Zn and In–Ga–Zn oxides read 0.45 to 0.75, and no oxide of Hf or Zr could be checked. Other temperatures are nearly unchecked, and the cold values can be much lower still, as Si₃N₄'s was at 100 K.", "at_300_k_w_per_m_k": 0.848, "along_x_y_and_z_at_300_k_w_per_m_k": [0.894, 0.793, 0.856], "by_temperature_w_per_m_k": {"100 K": 0.37, "150 K": 0.545, "200 K": 0.675, "250 K": 0.773, "300 K": 0.848, "400 K": 0.951, "500 K": 1.02, "600 K": 1.06}}, "dielectric_response": {"method": "Perturbation theory in r²SCAN+rVV10 by our DFT code, on a shifted 2×2×2 mesh, with the ions' part from the harmonic modes at Γ. One soft mode can dominate that part in a cell.", "known_error": "These weren't themselves checked against measurements. In 356 oxide cells both constants were a median 2% above those of a method in VASP, whose static constant erred by about 25% against measured oxides. That one was 1.6 to 1.8 times too high for five of nine films with much La or Zr, and only 0.4 to 0.6 of the four highest measured constants, those of Nb₂O₅, SrTa₂O₆, LaLuO₃ and a bismuth borate.", "electronic_dielectric_constant": 2.72, "static_dielectric_constant": 4.88, "mean_born_charges_e": {"B": 1.97, "N": -2.01, "O": -1.72, "Si": 3.16}}, "notes_on_the_results": {"caution": ["In this cell, as last relaxed in r²SCAN+rVV10 by our DFT code, boron has only two neighbours within 2 Å at 2 of 12 sites. The learned potential's fast quench often leaves such atoms, which a real glass needn't have. In r²SCAN+rVV10, cells with them typically have a harmonic mode at 1,800 to 2,100 cm⁻¹, which cells without them lack."]}, "run_times": ["r²SCAN+rVV10 relaxation, perturbation theory with a field and Allen–Feldman sums in our DFT code (98 atoms): 337 s on 16 vCPUs (AMD EPYC)."]}